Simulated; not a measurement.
{"formula": "LiAc4AuO8", "space_group": "Cmmm", "property": "Mössbauer parameters", "of": {"nucleus": "197Au"}, "method": {"name": "r²SCAN", "program": "dft", "known_error": "Those of linear gold(I) were 11 to 38% too small, and those of square-planar gold(III) up to 1.9 mm/s off, most of all where the measured one is near zero."}, "notes": ["Spin–orbit coupling is left out, which can move the gradients at and beside Au. In our tests it moved some heavy elements' by next to nothing, and Bi's in Bi₂Se₃ by over half.", "The remaining notes are on the crystal's structure and ground state.", "In our tests on compounds of Rh, Ir, Pd, Pt or Au with oxygen or a halogen, the gap in r²SCAN was typically 30 to 50% narrower than HSE06's, which may itself be too wide."], "values": {"sites": {"Au": {"isomer_shift_mm_per_s": null, "quadrupole_splitting_mm_per_s": 2.25, "Vzz_1e21_V_per_m2": 21.2, "asymmetry": 0.01, "Vzz_axis": "along b"}}}, "structure": {"cell": {"a": 5.905, "b": 13.038, "c": 5.906}, "sites": [["Li", "2a", 0, 0, 0], ["Au", "2c", 0.5, 0, 0.5], ["Ac", "4i", 0, 0.3521, 0], ["Ac", "4j", 0, 0.1486, 0.5], ["O", "8m", 0.25, 0.25, 0.249], ["O", "8o", 0.2562, 0, 0.2566]], "relaxed_in": "r²SCAN", "starting_structure": "a guess, made by putting other elements into another crystal's structure, and relaxing or resizing it with learned potentials"}, "ground_state": {"method": "r²SCAN", "program": "dft", "energy_above_hull_meV_per_atom": 0, "magnetic_order": "none"}, "notes_on_the_results": {"notes": ["The parameters are for atoms at rest. Velocities are for the γ ray of 77.3 keV. The splitting has the sign of eQVzz, for the ground level's tabulated quadrupole moment Q of +547 mb (Stone, IAEA, INDC(NDS)-0833, 2021).", "At Au the isomer shift comes out as +1.90 mm/s.", "By Löwdin's projections in the DFT code, Au's d orbitals hold 9.01 electrons, and dxy + dx²−y² − (dxz + dyz)/2 − dz² is −0.59, with z along the axis of Vzz. These counts move charge from anions to cations, so they compare only between sites with like neighbours, and to about 0.03 electron. A positive imbalance makes Vzz more positive, but uneven p orbitals, which aren't counted, often outweigh it.", "The isomer shift is against a source in Pt, from the density at the nucleus by a straight line that is fitted to the measured shifts of 12 sites. It misses those by nearly a fifth of their range, so the shift isn't given as a value."]}, "run_times": {"this_property": ["r²SCAN single point with electric field gradients (14 atoms, 200 k-points): 36 s on 4 vCPUs (Intel Xeon).", "r²SCAN single point (14 atoms, 200 k-points): 35 s on 4 vCPUs (Intel Xeon).", "Together these used 4.7 vCPU-minutes."]}}